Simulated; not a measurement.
{"formula": "Ta2W", "space_group": "I4/mmm", "property": "Bader charges", "method": {"name": "r²SCAN, with Bader's analysis of the density", "program": "our DFT code", "known_error": "In our tests on over 100 crystals, our DFT code's and VASP's mean charges of an element differed by 0.01 e in the median, and by about 0.3 e at most, in perchlorates, where our DFT code's match a calculation with all the electrons."}, "notes": ["A Bader charge is not an oxidation state: in a salt it's usually smaller, and in an alloy it also counts how the atoms share the space.", "Our own script averages the atoms' charges, and gives any maximum of the density on a bond between two like atoms of a non-metal or metalloid to those atoms.", "Electrons between the atoms, as in an electride, count as an atom's unless the density has a maximum there.", "The values leave out spin–orbit coupling."], "values": {"mean_charges_e": {"Ta": 0.39, "W": -0.79}, "mean_basin_volumes_Å3": {"Ta": 16.2, "W": 19.2}}, "structure": {"cell": {"a": 3.243, "c": 9.828}, "sites": [["Ta", "4e", 0, 0, 0.3396], ["W", "2a", 0, 0, 0]], "relaxed_in": "r²SCAN", "starting_structure": "a calculated one from the Alexandria database"}, "ground_state": {"method": "r²SCAN", "program": "our DFT code", "energy_above_hull_meV_per_atom": 0, "magnetic_order": "none"}, "run_times": {"this_property": ["Our DFT code, r²SCAN single point with Bader charges (3 atoms, 3,969 k-points): 18 s on 4 vCPUs (AMD EPYC)."]}}